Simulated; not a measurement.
{"formula": "Tl4RhSbCl12", "space_group": "P4/mmm", "property": "relaxed structure and formation energy", "method": {"name": "r²SCAN+rVV10", "program": "our DFT code"}, "notes": ["A learned potential took the relaxation's first steps, and DFT finished it. No distortion of lower symmetry was looked for, except any that an order of spins or orbitals brings, so the crystal may be unstable against one.", "The values with spin–orbit coupling rest on a further run, with no atom moved. All the others leave it out. In our tests on six compounds, our DFT code and VASP differed by 0.01 eV per atom on average in the coupling's effect on the formation energy.", "The hull is built from a list of measured and predicted phases of these elements, in the same method. Most of those were relaxed by a learned potential and then loosely by DFT, which in a few left the potential's cell as it was.", "In our tests the cohesive energies of 22 transition metals missed by 0.4 eV per atom on average, and a compound carries its elements' errors in proportion.", "Without spin–orbit coupling, which lowers free atoms of Tl, Pb, Bi and Po, the cohesive energy is too high.", "A label such as Cl1 counts that element's sites, in the structure's order.", "The formation energy is relative to hcp Tl, fcc Rh, rhombohedral Sb and Cl₂ molecules.", "Our list of phases has no other structure of this formula, so none was compared."], "caution": "Some of these results are doubtful; see the notes after them.", "structure": {"cell": {"a": 6.86, "c": 9.892}, "sites": [["Tl", "4i", 0, 0.5, 0.2184], ["Rh", "1a", 0, 0, 0], ["Sb", "1d", 0.5, 0.5, 0.5], ["Cl", "2g", 0, 0, 0.2373], ["Cl", "2h", 0.5, 0.5, 0.2566], ["Cl", "4j", 0.2416, 0.2416, 0], ["Cl", "4k", 0.2544, 0.2544, 0.5]], "relaxed_in": "r²SCAN+rVV10", "before_relaxation": {"source": "a guess, made by putting other elements into another crystal's structure, and relaxing or resizing it with learned potentials", "space_group": "P4/mmm", "cell": {"a": 6.945, "c": 10.214}, "sites": [["Tl", "4i", 0, 0.5, 0.2137], ["Rh", "1a", 0, 0, 0], ["Sb", "1d", 0.5, 0.5, 0.5], ["Cl", "2g", 0, 0, 0.2306], ["Cl", "2h", 0.5, 0.5, 0.2635], ["Cl", "4j", 0.2398, 0.2398, 0], ["Cl", "4k", 0.2572, 0.2572, 0.5]]}}, "values": {"formation_energy_eV_per_atom": -1.132, "energy_above_hull_meV_per_atom": 0, "cohesive_energy_eV_per_atom": 3.01, "band_gap_eV": 0.52, "density_g_per_cm3": 5.24, "volume_Å3_per_atom": 25.86, "magnetic_order": "none", "formation_energy_with_spin_orbit_eV_per_atom": -1.088, "band_gap_with_spin_orbit_eV": 0.46, "dimensions_of_bonding": 3, "is_polar": false, "nearest_neighbours_Å": {"Rh–Cl": 2.34, "Sb–Cl": 2.38, "Tl–Cl": 3.25}, "neighbours": {"Tl": "12 Cl at 3.25 to 3.69 Å [TlCl₁₂ cuboctahedron]", "Rh": "6 Cl (4 at 2.34 and 2 at 2.35 Å) [RhCl₆ octahedron]", "Sb": "6 Cl (4 at 2.38 and 2 at 2.41 Å) [SbCl₆ octahedron]", "Cl1 and Cl3": "1 Rh at 2.34 to 2.35 Å and 4 Tl at 3.25 to 3.44 Å", "Cl2 and Cl4": "1 Sb at 2.38 to 2.41 Å and 4 Tl at 3.45 to 3.69 Å"}, "lowest_mixture_of_other_formulas": [{"formula": "Tl3Rh2Cl9", "space_group": "P6_3/mmc", "share_of_atoms": 0.389, "formation_energy_eV_per_atom": -1.09, "structure_is_by_analogy": true}, {"formula": "Tl5SbCl12", "space_group": "I4_1/amd", "share_of_atoms": 0.3, "formation_energy_eV_per_atom": -1.12, "structure_is_by_analogy": true}, {"formula": "TlSbCl6", "space_group": "C2/c", "share_of_atoms": 0.178, "formation_energy_eV_per_atom": -1.065, "structure_is_from": "the Materials Project"}, {"formula": "Tl2SbCl5", "space_group": "P2_1/c", "share_of_atoms": 0.133, "formation_energy_eV_per_atom": -1.181, "structure_is_by_analogy": true}], "energy_above_that_mixture_meV_per_atom": -25}, "notes_on_the_results": {"notes": ["Through its 12 Cl, Tl shares faces with 6 Tl, 2 Rh and 2 Sb, and corners with 12 Tl. Through its 6 Cl, Rh shares faces with 8 Tl. Through its 6 Cl, Sb shares faces with 8 Tl.", "The relaxed crystal is itself among the listed phases, one built by analogy with a form of Rb₄RhSbCl₁₂.", "No moments survive from a start with parallel spins.", "Whether the band gap is direct is left open, since the calculated cell is nearly 2 copies of a smaller one, whose bands it folds together.", "In our tests on compounds of Rh, Ir, Pd, Pt or Au with oxygen or a halogen, so narrow a gap in r²SCAN+rVV10 was typically 45 to 65% narrower than HSE06's, which may itself be too wide."], "on_the_method": {"known_error": "On compounds with a large volume per atom in our tests, it missed measured formation enthalpies by 0.06 eV per atom and volumes by 1.7% on average. Its competing phases and elements may have used any of our builds. Put on one zero, their energies agreed within 0.13 meV per atom in nine of ten, but about one magnetic run in fifty ended in another state."}}, "run_times": {"relaxation_and_ground_state": ["The learned potential PET-MAD, first guess at the structure, which DFT may not use (18 atoms): 9 s on 4 vCPUs (AMD EPYC).", "Our DFT code, r²SCAN+rVV10 single point, 2 runs (18 atoms, 36 k-points): 14 s and 40 s (spin-polarised) on 4 vCPUs (Intel Xeon).", "Our DFT code, r²SCAN+rVV10 single point (18 atoms, 128 k-points): 7 s on 16 vCPUs (AMD EPYC).", "Our DFT code, r²SCAN+rVV10 relaxation, 2 runs (18 atoms): 6 s (96 k-points, 2 steps) and 7 s (36 k-points, 7 steps) on 16 vCPUs (AMD EPYC).", "Our DFT code, r²SCAN+rVV10 single point with band energies (18 atoms, 64 k-points, bands at 40 k-points): 10 s on 16 vCPUs (AMD EPYC).", "Our DFT code, r²SCAN+rVV10 single point with band energies (18 atoms, 64 k-points, bands at 7 k-points): 18 s on 4 vCPUs (Intel Xeon).", "Our DFT code, r²SCAN+rVV10+SOC single point with band energies (18 atoms, 36 k-points, bands at 10 k-points): 10 s on 16 vCPUs (AMD EPYC).", "Together these used 16 vCPU-minutes."]}}